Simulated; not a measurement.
{"material": "amorphous SiO₂/largely crystalline HfO₂ with an oxide layer of 75% Gd and 25% Ra", "family": "dipole layers between amorphous silica and largely crystalline hafnia", "design": {"dopant": "Gd", "codopant": "Ra", "share": 25}, "added_cations_1e14_per_cm2": {"Gd": 5.44, "Ra": 1.81}, "method": "Learned potentials made this structure. NEP89 quenched the two films, and PET-MAD relaxed them, and then, with every mass set to 25 u, melted the middle of the stack at 5000 K, held it at 3200 K for 4.5 ps, cooled it to 1400 K in 9 ps and then to 100 K, and relaxed it. r²SCAN in VASP at 420 eV (PAW, Γ point, dipole correction) then relaxed it for up to 12 steps, towards 0.12 eV/Å. Atoms tagged 0 stayed where the potentials put them, and those tagged 2 moved as one body. A threshold shift is the vacuum step of a blank, which is the same stack with a layer of HfO₂, less this stack's. The learned potential is poor for open 4f shells, so it melted Y in place of Gd, and only the DFT relaxation tells the two apart. There Gd is trivalent, with its 4f electrons held in the core, so their levels are left out of the gap. Our DFT code has no PAW file of Eu, Gd or Yb with 4f in the core, so VASP calculated these cells. The undoped ones are our DFT code's.", "check_against_measurements": "This method missed its check: for six elements, differences between mean shifts were 0.32 V off, where 0.25 was allowed and predicting no change gives 0.44. That supports a large change's direction, and not its size. The other quantities are unchecked. Measured with Gd alone, in other stacks: about −0.35 V from a cap of unknown dose, though +0.11 V without the gate's silicon overlayer (Caraveo-Frescas et al., Applied Physics Letters, 2012). No measured shift was compared for Ra.", "limits": "There is no silicon channel, gate metal or fixed charge, and the layer was put at the interface by hand. The potentials have no explicit long-range electrostatics. PET-MAD's energies favour large dipoles more than r²SCAN's do, so it probably exaggerates differences between layers. The slab's free faces can set its gap. The melt's height is fixed by an assumed volume for each oxide, which the added thickness mostly repeats.", "note": "This is one small glass. Its step scatters from glass to glass by 0.6 to 1.2 V, depending on the layer, so only the mean of many is a prediction. A state's shares are of its weight inside VASP's PAW spheres, and another division would give other shares.", "zero_of_the_shifts": "The blank only adds HfO₂ to HfO₂, which should shift nothing, yet its vacuum step lies 0.26 ± 0.05 V from that of the stack with no layer, for an unknown cause. So the zero of these shifts is unsure by about that much, and those from the blank were mostly more negative than the measured ones.", "threshold_shift_of_all_cells_V": {"mean": -0.665, "standard_error": 0.073, "cells": 128, "mean_from_the_stack_with_no_layer": -0.4}, "r2SCAN": {"vacuum_step_hafnia_less_silica_eV": -0.552, "slab_gap_eV": 3.667, "highest_filled_state_shares": {"O": 0.92, "Si": 0.0, "Hf": 0.08, "Gd": 0.0, "Ra": 0.0}, "lowest_empty_state_shares": {"O": 0.43, "Si": 0.25, "Hf": 0.03, "Gd": 0.29, "Ra": 0.01}, "threshold_shift_V": -0.942, "largest_force_left_eV_per_angstrom": 0.683, "dopants": {"Gd": {"effective_coordination_number": 4.85, "oxygen_bond_angstrom": 2.262, "share_of_its_oxygens_on_Si": 0.46, "share_of_its_oxygens_on_Hf": 0.5}, "Ra": {"effective_coordination_number": 6.4, "oxygen_bond_angstrom": 2.902, "share_of_its_oxygens_on_Si": 0.43, "share_of_its_oxygens_on_Hf": 0.79}}, "Si_O_Si_bridges": 41, "oxygens_on_one_Si": 14, "O_O_bonds": 0}, "HSE06_on_that_structure": {"slab_gap_eV": 4.631}, "structure_from_the_learned_potentials": {"cell_angstrom": [10.5, 10.5, 30.0], "elements": "O Si Si O O Si Si O O Si O O Si O O O O O Si O O O O O O O O O Si O O Si O O O Si Si O O O Si O O O Si O O Si O O Si Si Si O Si O O O O Si O O Si Si Si O Si Si O O O O Hf Hf O Hf Hf O O O Hf Hf O O O O O O O O O O Hf O O O Hf Hf Hf O O O O O O Hf O Hf O O O O O O O O O Hf Hf Hf O O O Hf O O O Hf O O Hf Hf Hf O O Hf O O Hf O O Hf O Hf O O Gd Ra Ra O Gd O Gd O O O O Gd O Gd O Gd O", "tags": "1000101111101001001100001010101011101111000010000101110001101010001001101211121122121222121222211212211122211212112222212111111212112122221111221111111111111111111", "positions_angstrom": [[10.088, 0.364, 9.939], [2.773, 7.508, 6.373], [5.548, 6.995, 7.177], [3.584, 1.217, 8.118], [2.474, 2.088, 10.728], [3.217, 6.475, 8.883], [10.147, 5.301, 10.949], [2.882, 4.135, 13.705], [3.16, 10.378, 10.384], [4.058, 7.453, 17.397], [7.694, 2.62, 9.414], [2.497, 7.604, 7.972], [1.645, 5.009, 13.16], [8.548, 8.969, 6.215], [0.393, 4.509, 6.951], [0.801, 0.397, 12.183], [6.854, 7.806, 7.689], [10.115, 5.268, 9.314], [3.573, 1.328, 9.703], [4.975, 9.991, 14.663], [9.142, 8.653, 8.785], [6.147, 5.694, 6.415], [2.276, 0.732, 5.985], [8.913, 0.657, 7.752], [0.933, 4.635, 11.689], [10.33, 0.14, 5.607], [8.915, 1.987, 11.883], [8.212, 4.478, 7.658], [9.76, 0.624, 11.496], [4.796, 1.503, 5.835], [6.468, 3.659, 11.16], [2.027, 4.667, 6.905], [3.234, 6.781, 10.489], [7.036, 8.159, 10.975], [4.998, 2.009, 10.052], [0.05, 9.358, 9.205], [6.114, 3.088, 9.637], [3.347, 0.45, 12.862], [6.094, 10.262, 12.298], [4.807, 7.182, 15.975], [6.69, 4.342, 7.116], [7.545, 0.778, 5.491], [4.416, 7.71, 6.22], [2.776, 3.269, 6.495], [7.266, 9.682, 11.323], [5.593, 3.934, 8.258], [2.401, 5.958, 5.937], [9.656, 5.201, 7.767], [9.346, 6.672, 7.156], [8.821, 9.883, 12.037], [8.824, 0.057, 6.22], [4.947, 0.388, 13.324], [2.36, 0.689, 11.617], [0.809, 8.582, 10.348], [1.202, 10.078, 6.313], [2.55, 5.073, 8.393], [4.798, 6.534, 8.537], [9.728, 6.654, 11.768], [4.942, 5.591, 12.164], [6.364, 1.635, 6.248], [7.534, 3.994, 13.364], [6.475, 1.238, 7.831], [7.953, 3.332, 11.967], [3.366, 1.736, 6.602], [7.773, 1.135, 8.814], [0.888, 9.844, 7.903], [3.806, 6.756, 12.049], [8.456, 7.984, 7.481], [6.737, 3.186, 6.003], [2.297, 6.545, 12.816], [7.366, 0.121, 9.998], [1.851, 8.677, 5.719], [4.644, 2.731, 20.238], [4.488, 2.144, 24.083], [6.053, 4.72, 20.85], [8.246, 8.25, 17.294], [1.234, 8.293, 20.452], [2.737, 0.996, 24.507], [2.491, 7.276, 17.14], [9.601, 9.828, 17.147], [2.735, 10.062, 22.98], [6.24, 10.06, 22.978], [8.07, 7.121, 19.037], [4.487, 3.397, 22.501], [7.951, 4.464, 18.448], [6.24, 8.687, 24.448], [9.738, 8.686, 24.459], [7.998, 8.649, 22.496], [6.344, 2.05, 20.817], [2.735, 6.248, 24.508], [2.848, 2.614, 19.044], [4.488, 0.672, 22.692], [9.735, 4.806, 22.984], [7.987, 5.925, 22.688], [6.238, 0.995, 24.506], [4.422, 0.677, 19.407], [7.667, 8.484, 20.45], [4.487, 7.395, 24.08], [5.806, 8.154, 14.582], [0.979, 8.649, 22.496], [7.99, 3.399, 22.499], [3.11, 7.477, 20.345], [6.284, 9.898, 20.936], [5.48, 4.149, 15.855], [0.986, 0.676, 22.691], [2.734, 4.808, 22.986], [4.486, 5.922, 22.693], [2.389, 0.628, 18.838], [7.052, 9.017, 15.93], [6.239, 3.437, 24.454], [7.555, 6.337, 16.45], [7.989, 0.676, 22.688], [5.522, 3.449, 18.615], [0.589, 4.484, 18.273], [0.986, 3.398, 22.504], [2.733, 8.688, 24.448], [6.237, 6.247, 24.506], [7.989, 2.142, 24.081], [6.237, 4.809, 22.983], [4.524, 9.203, 20.275], [4.488, 8.647, 22.496], [3.052, 4.605, 20.804], [1.038, 9.387, 18.825], [6.307, 5.045, 17.363], [0.098, 6.802, 20.08], [7.699, 9.618, 18.772], [9.61, 9.574, 20.742], [7.989, 7.395, 24.079], [9.968, 7.033, 17.061], [9.733, 3.435, 24.458], [9.606, 0.201, 19.012], [4.517, 5.988, 20.349], [0.984, 7.396, 24.08], [2.669, 9.981, 20.836], [9.734, 6.243, 24.508], [9.738, 10.057, 22.981], [9.737, 0.992, 24.509], [0.985, 5.923, 22.692], [7.736, 3.313, 20.193], [9.528, 4.389, 20.651], [8.482, 1.813, 19.113], [9.615, 5.703, 18.763], [2.737, 3.437, 24.459], [0.986, 2.142, 24.086], [0.636, 1.407, 19.554], [4.51, 8.767, 18.234], [9.278, 6.406, 14.883], [6.011, 0.852, 17.168], [2.46, 4.328, 16.572], [7.347, 7.085, 13.756], [1.03, 8.875, 16.547], [5.825, 7.502, 20.473], [7.158, 6.267, 11.821], [2.272, 0.269, 16.943], [5.396, 1.868, 13.672], [4.658, 6.089, 18.255], [0.055, 8.162, 14.553], [0.58, 8.219, 12.445], [0.509, 5.159, 14.304], [5.202, 3.921, 13.695], [4.488, 7.956, 12.877], [1.089, 3.477, 20.146], [8.764, 4.489, 11.187]]}, "structure_after_r2SCAN": {"cell_angstrom": [10.5, 10.5, 30.0], "elements": "O Si Si O O Si Si O O Si O O Si O O O O O Si O O O O O O O O O Si O O Si O O O Si Si O O O Si O O O Si O O Si O O Si Si Si O Si O O O O Si O O Si Si Si O Si Si O O O O Hf Hf O Hf Hf O O O Hf Hf O O O O O O O O O O Hf O O O Hf Hf Hf O O O O O O Hf O Hf O O O O O O O O O Hf Hf Hf O O O Hf O O O Hf O O Hf Hf Hf O O Hf O O Hf O O Hf O Hf O O Gd Ra Ra O Gd O Gd O O O O Gd O Gd O Gd O", "tags": "1000101111101001001100001010101011101111000010000101110001101010001001101211121122121222121222211212211122211212112222212111111212112122221111221111111111111111111", "positions_angstrom": [[10.066, 0.353, 9.937], [2.773, 7.508, 6.373], [5.548, 6.995, 7.177], [3.584, 1.217, 8.118], [2.405, 2.083, 10.661], [3.217, 6.475, 8.883], [10.06, 5.178, 10.924], [2.744, 3.903, 13.563], [3.081, 10.359, 10.369], [3.608, 7.057, 17.164], [7.663, 2.609, 9.426], [2.497, 7.604, 7.972], [1.49, 4.783, 13.09], [8.548, 8.969, 6.215], [0.393, 4.509, 6.951], [0.738, 0.418, 12.178], [6.854, 7.806, 7.689], [10.115, 5.268, 9.314], [3.528, 1.299, 9.7], [4.906, 9.925, 14.493], [9.142, 8.653, 8.785], [6.147, 5.694, 6.415], [2.276, 0.732, 5.985], [8.913, 0.657, 7.752], [0.823, 4.435, 11.605], [10.33, 0.14, 5.607], [8.84, 1.933, 11.922], [8.212, 4.478, 7.658], [9.701, 0.59, 11.495], [4.796, 1.503, 5.835], [6.394, 3.626, 11.179], [2.027, 4.667, 6.905], [3.1, 6.747, 10.458], [7.068, 8.085, 10.811], [4.96, 1.974, 10.047], [0.05, 9.358, 9.205], [6.075, 3.052, 9.642], [3.312, 0.534, 12.806], [5.985, 10.077, 12.148], [4.337, 6.954, 15.708], [6.69, 4.342, 7.116], [7.545, 0.778, 5.491], [4.416, 7.71, 6.22], [2.776, 3.269, 6.495], [7.238, 9.598, 11.238], [5.593, 3.934, 8.258], [2.401, 5.958, 5.937], [9.656, 5.201, 7.767], [9.346, 6.672, 7.156], [8.761, 9.831, 11.994], [8.824, 0.057, 6.22], [4.93, 0.338, 13.172], [2.282, 0.702, 11.592], [0.772, 8.556, 10.348], [1.202, 10.078, 6.313], [2.55, 5.073, 8.393], [4.798, 6.534, 8.537], [9.629, 6.5, 11.772], [4.772, 5.559, 12.099], [6.364, 1.635, 6.248], [7.567, 4.045, 13.363], [6.475, 1.238, 7.831], [7.899, 3.288, 11.984], [3.366, 1.736, 6.602], [7.773, 1.135, 8.814], [0.888, 9.844, 7.903], [3.59, 6.667, 12.017], [8.456, 7.984, 7.481], [6.737, 3.186, 6.003], [2.105, 6.34, 12.765], [7.357, 0.102, 9.964], [1.851, 8.677, 5.719], [4.083, 2.271, 20.066], [3.92, 1.697, 23.856], [5.526, 4.334, 20.667], [7.766, 7.799, 17.165], [0.706, 7.849, 20.252], [2.169, 0.549, 24.28], [2.049, 6.837, 16.914], [9.093, 9.386, 17.013], [2.167, 9.614, 22.753], [5.672, 9.613, 22.751], [7.556, 6.634, 18.876], [3.92, 2.95, 22.274], [7.494, 3.97, 18.221], [5.672, 8.24, 24.221], [9.17, 8.239, 24.232], [7.431, 8.202, 22.269], [5.778, 1.638, 20.679], [2.168, 5.801, 24.281], [2.338, 2.179, 18.789], [3.92, 0.225, 22.465], [9.167, 4.359, 22.757], [7.419, 5.478, 22.461], [5.671, 0.548, 24.279], [3.873, 0.251, 19.292], [7.109, 8.023, 20.258], [3.919, 6.948, 23.853], [5.454, 7.997, 14.461], [0.412, 8.202, 22.269], [7.422, 2.952, 22.272], [2.576, 7.028, 20.135], [5.739, 9.439, 20.735], [5.105, 3.675, 15.777], [0.419, 0.229, 22.464], [2.166, 4.361, 22.759], [3.918, 5.475, 22.466], [1.885, 0.177, 18.654], [6.599, 8.673, 15.897], [5.671, 2.99, 24.227], [7.03, 5.92, 16.26], [7.422, 0.228, 22.461], [5.047, 3.075, 18.538], [0.047, 4.027, 18.026], [0.419, 2.95, 22.277], [2.166, 8.241, 24.221], [5.67, 5.8, 24.28], [7.422, 1.695, 23.854], [5.67, 4.362, 22.756], [3.983, 8.761, 20.09], [3.921, 8.2, 22.269], [2.528, 4.156, 20.583], [0.531, 8.955, 18.648], [5.884, 4.647, 17.239], [-0.33, 6.312, 19.84], [7.2, 9.151, 18.623], [9.083, 9.106, 20.553], [7.421, 6.948, 23.852], [9.444, 6.584, 16.876], [9.165, 2.987, 24.231], [9.073, -0.257, 18.851], [3.973, 5.557, 20.129], [0.416, 6.948, 23.854], [2.117, 9.522, 20.64], [9.166, 5.796, 24.281], [9.17, 9.61, 22.754], [9.17, 0.544, 24.282], [0.417, 5.476, 22.465], [7.151, 2.878, 20.0], [8.948, 3.98, 20.445], [7.951, 1.349, 19.008], [9.125, 5.239, 18.563], [2.17, 2.99, 24.232], [0.419, 1.695, 23.859], [0.132, 0.945, 19.326], [3.997, 8.352, 18.067], [8.893, 5.958, 14.689], [5.581, 0.417, 17.083], [2.066, 3.896, 16.428], [7.013, 6.989, 13.605], [0.55, 8.454, 16.388], [5.274, 7.063, 20.235], [6.979, 6.174, 11.668], [1.862, -0.217, 16.775], [5.542, 1.787, 13.391], [4.202, 5.694, 18.013], [-0.359, 7.787, 14.424], [0.43, 8.099, 12.463], [0.323, 4.852, 14.197], [5.008, 3.805, 13.609], [4.123, 7.958, 12.782], [0.545, 3.028, 19.908], [8.67, 4.372, 11.07]]}, "run_times": ["melt and quench of 2 cells with the learned potential PET-MAD, 64 runs (163 atoms): 2,218 to 5,334 s each on 4 vCPUs (AMD EPYC, Intel Xeon).", "r²SCAN relaxation in VASP, 128 runs (163 atoms): 1,166 to 4,806 s each on 16 vCPUs (AMD EPYC, Intel Xeon).", "HSE06 single point in VASP, 4 runs (163 atoms): 1,309 to 2,585 s each on 16 vCPUs (AMD EPYC, Intel Xeon)."]}